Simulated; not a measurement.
{"formula": "Ga2Sn2Se5", "space_group": "Pna2_1", "property": "spin–orbit splittings at the band edges", "method": {"name": "r²SCAN with spin–orbit coupling", "program": "dft", "known_error": "In our tests on 11 semiconductors with no atom heavier than tellurium, r²SCAN's split-off energies were typically 5% under the measured ones (in Carrier and Wei, arXiv:cond-mat/0403409), while its gaps are usually too narrow, and its spin splittings have had only one test against measurement (Sakano et al., arXiv:1205.3005)."}, "notes": ["The bands, and so the gap, were made self-consistent with spin–orbit coupling, with no atom moved.", "Coordinates of k are in the reciprocal axes of the conventional cell.", "The remaining notes are on the crystal's structure and ground state.", "The gap in r²SCAN+rVV10 is typically 20 to 30% too narrow, by our tests."], "structure": {"cell": {"a": 12.887, "b": 6.513, "c": 11.386}, "sites": [["Ga", "4a", 0.178, 0.1519, 0], ["Ga", "4a", 0.2273, 0.6449, 0.1679], ["Sn", "4a", 0.0243, 0.4408, 0.5248], ["Sn", "4a", 0.0377, 0.0567, 0.2946], ["Se", "4a", -0.003, 0.1395, 0.0568], ["Se", "4a", 0.0523, 0.6424, 0.2474], ["Se", "4a", 0.1774, 0.9597, 0.8172], ["Se", "4a", 0.2148, 0.4963, 0.6504], ["Se", "4a", 0.2238, 0.5021, 0.9745]], "relaxed_in": "r²SCAN+rVV10", "starting_structure": "a guess, made by putting other elements into another crystal's structure, and relaxing or resizing it with learned potentials"}, "values": {"r²SCAN_gap_without_the_coupling_eV": 1.58, "r²SCAN_gap_with_the_coupling_eV": 1.5, "valence_top_at": "Γ", "conduction_bottom_at": "near k = (0.5, 0.34, 0.04)", "valence_spin_splitting_meV": 0, "valence_spin_splitting_coefficient_α_eV_Å": 0.08, "conduction_spin_splitting_meV": 56}, "ground_state": {"method": "r²SCAN+rVV10", "program": "dft", "energy_above_hull_meV_per_atom": 0, "magnetic_order": "none"}, "notes_on_the_results": {"notes": ["Without the coupling, neither edge is a threefold level that lies clear of the other bands, so no split-off energy is given.", "Spins at the valence edge: the band's two branches lie within 1 meV of each other. Near Γ they part by 2αk, with a linear coefficient α of 0.08 eV Å along [0 1 0], under 0.05 along [1 0 0], and next to nothing at right angles to both. The spins keep mostly to one axis, along [1 0 0]. Their component along it makes up 91% of their squared length, with each direction of k weighted by its splitting squared. Rashba's pattern makes up 78% of the spins' squared length, with the same weights.", "Spins at the conduction edge: the next level's spin isn't opposed to the edge's. The edge and the nearest level with an opposed spin lie 56 meV apart. The edge lies 0.152 Å⁻¹ from the zone-boundary point k = (0.5, 0.5, 0), where time reversal makes them meet, and 244 meV lower than the band there. That is more than the splitting, so the edge has been moved by something else, and no linear coefficient describes it."]}, "run_times": {"this_property": ["r²SCAN single point (36 atoms, 12 k-points): 34 s on 4 vCPUs (Intel Xeon).", "r²SCAN single point (36 atoms, 54 k-points): 64 s on 16 vCPUs (Intel Xeon).", "r²SCAN single point with band energies, 4 runs (36 atoms, 12 k-points): from 34 s (bands at 40 k-points) to 65 s (bands at 27 k-points) on 16 vCPUs, summing to 3.3 min.", "r²SCAN+SOC single point with band energies (36 atoms, 12 k-points, with a search for the band edges over many further k-points): 8.6 min on 16 vCPUs (AMD EPYC).", "Together these used 3.5 vCPU-hours."]}}